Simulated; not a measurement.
{"formula": "Li2RuSnN", "space_group": "P4/mmm", "property": "relaxed structure and formation energy", "method": {"name": "r²SCAN", "program": "dft", "known_error": "On compounds other than oxides and halides in our tests, it missed measured formation enthalpies by 0.06 eV per atom and volumes by 1.6% on average. Its competing phases and elements may have used any of our builds. Put on one zero, their energies agreed within 0.13 meV per atom in nine of ten, but about one magnetic run in fifty ended in another state."}, "notes": ["A learned potential took the relaxation's first steps, and DFT finished it. No distortion of lower symmetry was looked for, except any that an order of spins or orbitals brings, so the crystal may be unstable against one.", "The values with spin–orbit coupling rest on a further run, with no atom moved. All the others leave it out.", "The hull is built from a list of measured and predicted phases of these elements, in the same method. Most of those were relaxed by a learned potential and then loosely by DFT, which in a few left the potential's cell as it was.", "In our tests the cohesive energies of 22 transition metals missed by 0.4 eV per atom on average, and a compound carries its elements' errors in proportion.", "The states at the Fermi level are averaged over about 0.1 eV.", "The formation energy is relative to bcc Li, hcp Ru, grey Sn and N₂ molecules.", "Our list of phases has no other structure of this formula, so none was compared."], "values": {"formation_energy_eV_per_atom": -0.342, "energy_above_hull_meV_per_atom": 30, "cohesive_energy_eV_per_atom": 3.84, "band_gap_eV": 0.0, "states_at_fermi_level_per_eV_per_atom": 0.18, "unenhanced_sommerfeld_coefficient_mJ_per_K2_per_mol_of_atoms": 0.43, "density_g_per_cm3": 6.25, "volume_Å3_per_atom": 13.17, "magnetic_order": "none", "formation_energy_with_spin_orbit_eV_per_atom": -0.342, "band_gap_with_spin_orbit_eV": 0.0, "states_at_fermi_level_with_spin_orbit_per_eV_per_atom": 0.18, "dimensions_of_bonding": 3, "is_polar": false, "nearest_neighbours_Å": {"Ru–N": 1.9, "Li–N": 2.08, "Li–Sn": 2.82}, "neighbours": {"Li": "2 N at 2.08 Å (180° apart), 4 Ru at 2.82 Å and 4 Sn at 2.82 Å", "Ru": "2 N at 1.90 Å (180° apart), 8 Li at 2.82 Å and 4 Sn at 2.95 Å", "Sn": "8 Li at 2.82 Å and 4 Ru at 2.95 Å [cuboctahedron]", "N": "2 Ru at 1.90 Å and 4 Li at 2.08 Å [NRu₂Li₄ octahedron, uneven bonds]"}, "shortest_distances_of_other_pairs_Å": {"Li–Li": 2.95, "Ru–Ru": 3.79, "Sn–Sn": 3.79}, "lowest_mixture_of_other_formulas": [{"formula": "Li6RuN4", "space_group": "P4_2/nmc", "share_of_atoms": 0.55, "formation_energy_eV_per_atom": -0.491, "structure_is_from": "the Materials Project"}, {"formula": "Ru2Sn3", "space_group": "P-4c2", "share_of_atoms": 0.269, "formation_energy_eV_per_atom": -0.151, "structure_is_from": "the Materials Project"}, {"formula": "Li13Sn5", "space_group": "P-3m1", "share_of_atoms": 0.139, "formation_energy_eV_per_atom": -0.439, "structure_is_from": "the Materials Project"}, {"formula": "Ru", "share_of_atoms": 0.042}], "energy_above_that_mixture_meV_per_atom": 30}, "structure": {"cell": {"a": 4.168, "c": 3.79}, "sites": [["Li", "2e", 0, 0.5, 0.5], ["Ru", "1a", 0, 0, 0], ["Sn", "1c", 0.5, 0.5, 0], ["N", "1b", 0, 0, 0.5]], "relaxed_in": "r²SCAN", "before_relaxation": {"source": "a calculated one from the Alexandria database", "space_group": "P4/mmm", "cell": {"a": 4.212, "c": 3.821}, "sites": [["Li", "2e", 0, 0.5, 0.5], ["Ru", "1a", 0, 0, 0], ["Sn", "1c", 0.5, 0.5, 0], ["N", "1b", 0, 0, 0.5]]}}, "notes_on_the_results": {"notes": ["No moments survive from a start with parallel spins. The first, coarse run had moments, which died in the relaxation."]}, "run_times": {"relaxation_and_ground_state": ["The learned potential PET-MAD, first guess at the structure, which DFT may not use (5 atoms): 13 s on 4 vCPUs (Intel Xeon).", "r²SCAN single point, 4 runs (5 atoms): from 6 s (128 k-points, spin-polarised) to 12 s (1,296 k-points) on 4 vCPUs (Intel Xeon), summing to 32 s.", "r²SCAN relaxation, 2 runs (5 atoms, 588 k-points, spin-polarised, 6 steps): 13 to 23 s each on 4 vCPUs (Intel Xeon).", "r²SCAN single point with band energies (5 atoms, 686 k-points, bands at 291 k-points): 12 s on 4 vCPUs (Intel Xeon).", "r²SCAN single point with density of states (5 atoms, 250 k-points, 2,000-point k-mesh for the density of states): 9 s on 4 vCPUs (Intel Xeon).", "r²SCAN+SOC single point with density of states (5 atoms, 250 k-points, 2,000-point k-mesh for the density of states): 5 s on 16 vCPUs (AMD EPYC).", "Together these used 8.1 vCPU-minutes."]}}